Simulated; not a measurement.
{"formula": "RuPSe", "space_group": "P2_1/c", "property": "large polarons", "method": {"name": "r²SCAN, by Fröhlich's model and Feynman's solution of it, from the band masses, the Born charges and the vibrations at Γ", "program": "dft", "known_error": "In our tests on six simple semiconductors and halides, the electrons' coupling lay within 20% of the value that follows from measurements in five (listed by Devreese, arXiv:cond-mat/0004497) and was half of it in CuCl (whose measured phonon we took from memory), and holes, edges of d or f bands and compounds of Pb, Bi or Po weren't tested."}, "notes": ["Spin–orbit coupling is left out. Where an edge is made of the levels of Se, other than s levels, it can change that carrier's mass severalfold, and the other values change with the mass.", "Masses are in electron masses, at the polar phonons' energy from each band edge, and α is the Fröhlich coupling. The model leaves out short-range forces, which can trap a carrier whatever its α.", "Here k is in the reciprocal vectors of the cell that is given."], "caution": "Some of these results are doubtful; see the notes after them.", "values": {"electron_frohlich_coupling": 0.339, "electron_polaron_binding_meV": 15, "electron_polaron_mass_m_e": 1.3, "hole_frohlich_coupling": 0.237, "hole_polaron_binding_meV": 10, "hole_polaron_mass_m_e": 0.63, "mean_longitudinal_polar_phonon_meV": 44}, "structure": {"cell": {"a": 5.937, "b": 5.948, "c": 6.016, "beta": 112.01}, "sites": [["Ru", "4e", 0.2355, 0.0098, 0.2102], ["P", "4e", 0.3553, 0.1282, 0.6203], ["Se", "4e", 0.1657, 0.6234, 0.308]], "relaxed_in": "r²SCAN", "starting_structure": "a calculated one from the Materials Project"}, "ground_state": {"method": "r²SCAN", "program": "dft", "energy_above_hull_meV_per_atom": 157, "magnetic_order": "none"}, "notes_on_the_results": {"notes": ["ε∞ is 18.67 and ε₀ is 26.3, and 1/ε∞ − 1/ε₀, as a mean over directions, is 0.0155. The longitudinal polar modes that screen most lie between 31 and 50 meV.", "Electrons, at Γ: the conductivity mass is 1.2, and α uses ⟨√m⟩² = 1.6. Summed over the polar modes, α is 0.34, and with a mean phonon of 44 meV the length √(ħ/2mω) is 7.5 Å. The polaron is bound by 14.8 meV, and its mass is 1.3. With the band's anisotropy, the coupling is taken to add to the polaron's mass as α = 0.45 would in a round band. By direction and band, the masses run from about 0.53 to 3.5 or more, so one mass stands for them only roughly.", "Holes, at the zone-boundary point k = (0.5, 0, 0): the conductivity mass is 0.60, and α uses ⟨√m⟩² = 0.73. Summed over the polar modes, α is 0.24, and with a mean phonon of 44 meV the length √(ħ/2mω) is 10.9 Å. The polaron is bound by 10.3 meV, and its mass is 0.63. With the band's anisotropy, the coupling is taken to add to the polaron's mass as α = 0.30 would in a round band. By direction and band, the masses run from about 0.28 to 1.9 or more, so one mass stands for them only roughly.", "With so narrow a calculated gap, ε∞ and a light band's mass can be far off, and the polarons' values with them.", "The remaining notes are on the crystal's structure and ground state.", "The crystal lies 157 meV per atom above another structure of this formula, one from our own calculations in space group P2_1/c too but with its atoms arranged differently.", "In r²SCAN, a gap as narrow as this crystal's is often half the real one, or less."]}, "run_times": {"this_property": ["r²SCAN DFPT Γ-point phonons, permittivity and Born charges with their ground state (12 atoms, 120 k-points, further k-points of its own for the field's response): 1.9 min on 16 vCPUs (AMD EPYC).", "r²SCAN single point with band energies, 2 runs (12 atoms, 120 k-points, bands at 105 k-points): 11 to 12 s each on 16 vCPUs (AMD EPYC).", "Together these used 36 vCPU-minutes."]}}